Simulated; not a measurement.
{"material": "amorphous SiO₂/largely crystalline HfO₂ with an oxide layer of 75% Sn and 25% Na", "family": "dipole layers between amorphous silica and largely crystalline hafnia", "design": {"dopant": "Na", "codopant": "Sn", "share": 75}, "added_cations_1e14_per_cm2": {"Na": 1.81, "Sn": 5.44}, "method": "Learned potentials made this structure. NEP89 quenched the two films, and PET-MAD relaxed them, and then, with every mass set to 25 u, melted the middle of the stack at 5000 K, held it at 3200 K for 4.5 ps, cooled it to 1400 K in 9 ps and then to 100 K, and relaxed it. r²SCAN at 500 eV (PAW, Γ point, dipole correction) then relaxed it for up to 12 steps, towards 0.12 eV/Å. Atoms tagged 0 stayed where the potentials put them, and those tagged 2 moved as one body. The undoped stacks' and crystalline oxides' values were calculated beforehand in the DFT code, with the same PAW files. A threshold shift is the vacuum step of a blank, which is the same stack with a layer of HfO₂, less this stack's.", "check_against_measurements": "This method missed its check: for six elements, differences between mean shifts were 0.32 V off, where 0.25 was allowed and predicting no change gives 0.44. That supports a large change's direction, and not its size. The other quantities are unchecked. No measured shift was compared for Na. No measured shift was compared for Sn.", "limits": "There is no silicon channel, gate metal or fixed charge, and the layer was put at the interface by hand. The potentials have no explicit long-range electrostatics. PET-MAD's energies favour large dipoles more than r²SCAN's do, so it probably exaggerates differences between layers. The slab's free faces can set its gap. The melt's height is fixed by an assumed volume for each oxide, which the added thickness mostly repeats.", "note": "This is one small glass. Its step scatters from glass to glass by 0.6 to 1.2 V, depending on the layer, so only the mean of many is a prediction. A state's shares are as the DFT code divides it among the atoms, and another division would give other shares.", "zero_of_the_shifts": "The blank only adds HfO₂ to HfO₂, which should shift nothing, yet its vacuum step lies 0.26 ± 0.05 V from that of the stack with no layer, for an unknown cause. So the zero of these shifts is unsure by about that much, and those from the blank were mostly more negative than the measured ones.", "threshold_shift_of_all_cells_V": {"mean": -0.454, "standard_error": 0.077, "cells": 123, "mean_from_the_stack_with_no_layer": -0.196}, "r2SCAN": {"vacuum_step_hafnia_less_silica_eV": -1.076, "slab_gap_eV": 2.77, "highest_filled_state_shares": {"O": 0.95, "Si": 0.0, "Hf": 0.05, "Sn": 0.0, "Na": 0.0}, "lowest_empty_state_shares": {"O": 0.59, "Si": 0.05, "Hf": 0.02, "Sn": 0.32, "Na": 0.02}, "threshold_shift_V": -0.569, "largest_force_left_eV_per_angstrom": 0.083, "dopants": {"Na": {"effective_coordination_number": 4.75, "oxygen_bond_angstrom": 2.412, "share_of_its_oxygens_on_Si": 0.3, "share_of_its_oxygens_on_Hf": 0.5}, "Sn": {"effective_coordination_number": 4.63, "oxygen_bond_angstrom": 2.001, "share_of_its_oxygens_on_Si": 0.5, "share_of_its_oxygens_on_Hf": 0.45}}, "Si_O_Si_bridges": 42, "oxygens_on_one_Si": 12, "O_O_bonds": 0}, "structure_from_the_learned_potentials": {"cell_angstrom": [10.5, 10.5, 29.0], "elements": "O Si Si O O Si Si O O Si O O Si O O O O O Si O O O O O O O O O Si O O Si O O O Si Si O O O Si O O O Si O O Si O O Si Si Si O Si O O O O Si O O Si Si Si O Si Si O O O O O O Hf O Hf Hf O O O O Hf Hf O Hf O O O O O O Hf Hf O O Hf Hf O O Hf O O Hf Hf O O O O Hf Hf O O Hf O O Hf O O O O O Hf O O Hf O Hf O Hf O O O O Hf O O O Hf O O O O Hf O Sn O O O Sn O O Sn Na O O Na Sn Sn O O Sn O O O", "tags": "011101000001011010001111010101010000000011110111101000111001010111011001112211222121221112221211221122122221111211211122121212111222221211221121111111111111111111111", "positions_angstrom": [[0.079, 10.281, 7.668], [8.924, 3.968, 11.126], [7.376, 6.115, 10.58], [1.1, 3.793, 9.834], [1.404, 2.57, 7.464], [7.058, 3.748, 8.964], [5.028, 10.358, 7.032], [2.867, 2.865, 5.354], [10.083, 4.404, 7.688], [9.795, 4.608, 6.076], [2.537, 8.238, 8.437], [8.548, 3.516, 9.607], [1.362, 2.436, 5.843], [10.05, 0.478, 12.866], [5.477, 0.789, 11.084], [9.0, 10.304, 5.509], [8.731, 6.883, 10.183], [5.268, 10.115, 8.612], [1.043, 3.939, 8.264], [8.203, 4.44, 5.725], [8.556, 9.277, 9.326], [6.421, 7.07, 11.416], [3.57, 2.575, 10.92], [1.662, 0.324, 16.315], [4.459, 1.349, 6.729], [4.219, 6.636, 12.581], [0.972, 0.906, 5.452], [4.682, 8.748, 10.845], [0.024, 10.211, 6.031], [2.18, 4.765, 12.065], [4.045, 9.175, 6.5], [5.201, 2.393, 11.097], [6.815, 3.069, 7.508], [0.403, 8.743, 5.51], [2.076, 5.134, 7.869], [9.358, 0.05, 8.72], [3.682, 5.298, 8.091], [0.218, 3.483, 5.316], [10.279, 6.094, 5.627], [7.656, 1.917, 5.39], [5.186, 7.873, 12.117], [2.954, 0.894, 12.97], [9.088, 2.606, 11.966], [3.074, 0.176, 10.343], [0.621, 7.326, 6.25], [4.037, 5.345, 9.674], [5.354, 3.554, 12.27], [4.642, 10.188, 10.148], [8.829, 8.739, 12.029], [2.228, 7.192, 6.039], [0.16, 1.108, 16.26], [4.264, 2.882, 6.2], [7.805, 0.562, 6.254], [8.265, 0.832, 7.799], [10.089, 1.359, 11.558], [5.976, 2.944, 9.829], [6.818, 5.362, 9.221], [6.435, 10.212, 6.25], [4.238, 3.925, 7.458], [1.123, 5.032, 10.896], [4.31, 6.599, 7.338], [1.424, 6.397, 10.1], [3.308, 7.849, 7.048], [2.624, 1.318, 11.425], [1.153, 7.679, 9.132], [9.734, 0.89, 10.052], [7.058, 3.302, 5.938], [9.231, 8.401, 10.528], [5.342, 8.824, 13.394], [5.545, 3.432, 5.321], [0.199, 7.421, 7.834], [0.629, 8.597, 14.008], [6.761, 0.443, 16.644], [4.525, 7.452, 19.969], [4.252, 3.677, 22.158], [0.37, 3.68, 23.633], [8.287, 10.476, 17.916], [3.344, 0.103, 17.813], [5.667, 5.432, 21.675], [3.138, 5.426, 21.87], [2.812, 0.175, 23.681], [7.146, 2.943, 18.522], [6.915, 1.926, 23.259], [0.387, 5.176, 19.537], [8.389, 5.427, 21.871], [6.916, 8.925, 23.259], [1.529, 6.887, 19.19], [1.157, 4.084, 17.802], [1.478, 5.422, 14.99], [8.061, 7.175, 23.682], [5.621, 3.68, 23.63], [5.665, 1.93, 21.673], [5.761, 9.05, 19.535], [1.667, 8.924, 23.26], [2.184, 9.305, 18.786], [9.698, 3.557, 20.062], [1.666, 5.426, 23.261], [4.253, 7.177, 22.16], [7.404, 8.652, 18.389], [1.796, 3.754, 20.088], [1.666, 1.926, 23.259], [0.37, 0.179, 23.632], [4.577, 1.952, 17.866], [9.504, 3.677, 22.159], [9.502, 7.178, 22.159], [0.37, 7.181, 23.635], [0.416, 1.93, 21.675], [9.536, 0.169, 15.613], [10.044, 0.175, 19.99], [8.768, 7.156, 17.874], [7.554, 4.33, 17.186], [3.139, 8.926, 21.871], [9.601, 7.132, 19.869], [0.121, 4.574, 16.185], [8.062, 0.175, 23.681], [6.174, 1.375, 14.203], [3.12, 3.559, 18.57], [4.495, 3.479, 20.022], [2.811, 7.173, 23.683], [3.138, 1.928, 21.87], [2.774, 7.728, 16.397], [8.388, 8.927, 21.87], [3.318, 7.278, 18.321], [2.812, 3.676, 23.684], [2.181, 1.6, 18.671], [9.502, 0.177, 22.157], [4.518, 0.209, 19.88], [5.82, 1.968, 19.584], [9.827, 9.015, 17.893], [4.251, 0.177, 22.158], [5.62, 0.181, 23.631], [0.417, 5.431, 21.676], [8.388, 1.928, 21.869], [5.62, 7.18, 23.634], [0.453, 8.794, 19.551], [0.417, 8.93, 21.675], [3.658, 5.361, 17.88], [9.97, 1.489, 17.709], [6.917, 5.426, 23.26], [5.667, 8.93, 21.676], [4.195, 0.267, 15.719], [8.843, 3.902, 15.706], [8.062, 3.676, 23.683], [0.438, 2.034, 19.581], [6.102, 3.888, 15.888], [5.401, 2.065, 15.953], [7.114, 6.221, 17.38], [4.618, 8.99, 17.88], [9.409, 5.16, 18.04], [1.212, 7.353, 15.34], [7.745, 8.858, 14.811], [10.146, 4.946, 11.501], [9.362, 9.447, 13.85], [3.884, 5.218, 15.535], [0.712, 2.411, 15.39], [10.058, 6.727, 16.273], [7.432, 3.354, 13.814], [2.556, 1.43, 14.801], [4.051, 4.951, 11.584], [0.336, 8.618, 10.177], [1.124, 1.825, 11.409], [6.12, 9.979, 14.793], [3.579, 2.926, 15.512], [7.122, 0.346, 19.513], [7.674, 4.872, 11.634]]}, "structure_after_r2SCAN": {"cell_angstrom": [10.5, 10.5, 29.0], "elements": "O Si Si O O Si Si O O Si O O Si O O O O O Si O O O O O O O O O Si O O Si O O O Si Si O O O Si O O O Si O O Si O O Si Si Si O Si O O O O Si O O Si Si Si O Si Si O O O O O O Hf O Hf Hf O O O O Hf Hf O Hf O O O O O O Hf Hf O O Hf Hf O O Hf O O Hf Hf O O O O Hf Hf O O Hf O O Hf O O O O O Hf O O Hf O Hf O Hf O O O O Hf O O O Hf O O O O Hf O Sn O O O Sn O O Sn Na O O Na Sn Sn O O Sn O O O", "tags": "011101000001011010001111010101010000000011110111101000111001010111011001112211222121221112221211221122122221111211211122121212111222221211221121111111111111111111111", "positions_angstrom": [[0.079, 10.281, 7.668], [8.988, 3.948, 11.11], [7.429, 6.055, 10.449], [1.08, 3.775, 9.831], [1.404, 2.57, 7.464], [7.122, 3.666, 8.968], [5.028, 10.358, 7.032], [2.867, 2.865, 5.354], [10.083, 4.404, 7.688], [9.795, 4.608, 6.076], [2.537, 8.238, 8.437], [8.626, 3.487, 9.592], [1.362, 2.436, 5.843], [10.051, 0.31, 12.749], [5.45, 0.641, 11.068], [9.0, 10.304, 5.509], [8.791, 6.791, 10.005], [5.268, 10.115, 8.612], [1.043, 3.939, 8.264], [8.203, 4.44, 5.725], [8.557, 9.261, 9.293], [6.472, 7.085, 11.165], [3.628, 2.512, 10.787], [1.961, -0.083, 15.976], [4.459, 1.349, 6.729], [4.371, 6.436, 12.491], [0.972, 0.906, 5.452], [4.565, 8.64, 10.797], [0.024, 10.211, 6.031], [2.225, 4.686, 12.009], [4.045, 9.175, 6.5], [5.25, 2.244, 11.066], [6.815, 3.069, 7.508], [0.403, 8.743, 5.51], [2.076, 5.134, 7.869], [9.358, 0.05, 8.72], [3.682, 5.298, 8.091], [0.218, 3.483, 5.316], [10.279, 6.094, 5.627], [7.656, 1.917, 5.39], [5.228, 7.73, 11.974], [3.123, 0.726, 12.747], [9.18, 2.58, 11.944], [3.048, 0.131, 10.171], [0.621, 7.326, 6.25], [4.076, 5.336, 9.655], [5.369, 3.374, 12.266], [4.597, 10.086, 10.108], [8.85, 8.537, 11.936], [2.228, 7.192, 6.039], [0.501, 0.744, 15.957], [4.264, 2.882, 6.2], [7.805, 0.562, 6.254], [8.265, 0.832, 7.799], [10.138, 1.3, 11.535], [6.116, 2.795, 9.861], [6.828, 5.264, 9.146], [6.435, 10.212, 6.25], [4.238, 3.925, 7.458], [1.145, 5.018, 10.888], [4.31, 6.599, 7.338], [1.442, 6.385, 10.096], [3.308, 7.849, 7.048], [2.66, 1.252, 11.283], [1.17, 7.659, 9.121], [9.764, 0.893, 10.022], [7.058, 3.302, 5.938], [9.247, 8.308, 10.418], [5.491, 8.62, 13.262], [5.545, 3.432, 5.321], [0.199, 7.421, 7.834], [0.872, 8.265, 13.674], [7.103, 0.097, 16.392], [4.959, 7.027, 19.558], [4.706, 3.231, 21.757], [0.824, 3.234, 23.231], [8.72, 10.073, 17.581], [3.782, -0.317, 17.516], [6.122, 4.986, 21.274], [3.592, 4.981, 21.469], [3.266, -0.27, 23.28], [7.576, 2.535, 18.14], [7.37, 1.48, 22.857], [0.829, 4.761, 19.138], [8.843, 4.981, 21.469], [7.371, 8.479, 22.857], [1.958, 6.47, 18.784], [1.596, 3.714, 17.402], [1.894, 5.078, 14.669], [8.515, 6.729, 23.281], [6.075, 3.234, 23.229], [6.119, 1.484, 21.272], [6.194, 8.62, 19.139], [2.121, 8.478, 22.859], [2.632, 8.88, 18.45], [10.14, 3.139, 19.657], [2.121, 4.98, 22.86], [4.707, 6.731, 21.758], [7.851, 8.254, 18.022], [2.231, 3.333, 19.682], [2.12, 1.48, 22.857], [0.825, -0.266, 23.23], [5.004, 1.564, 17.537], [9.958, 3.231, 21.757], [9.957, 6.732, 21.757], [0.824, 6.735, 23.233], [0.87, 1.485, 21.274], [9.816, -0.185, 15.4], [10.465, -0.264, 19.592], [9.19, 6.759, 17.481], [7.976, 3.954, 16.835], [3.593, 8.48, 21.469], [10.037, 6.705, 19.474], [0.513, 4.19, 15.807], [8.516, -0.27, 23.28], [6.52, 1.028, 13.942], [3.564, 3.16, 18.162], [4.926, 3.056, 19.632], [3.265, 6.728, 23.282], [3.592, 1.482, 21.468], [3.141, 7.392, 16.016], [8.842, 8.481, 21.469], [3.744, 6.869, 17.919], [3.267, 3.23, 23.283], [2.595, 1.209, 18.24], [9.956, -0.268, 21.756], [4.933, -0.223, 19.461], [6.265, 1.552, 19.204], [10.272, 8.603, 17.5], [4.706, -0.268, 21.756], [6.074, -0.265, 23.23], [0.872, 4.985, 21.275], [8.843, 1.482, 21.467], [6.074, 6.734, 23.233], [0.882, 8.361, 19.162], [0.871, 8.484, 21.273], [4.094, 4.97, 17.48], [10.348, 1.14, 17.4], [7.371, 4.98, 22.859], [6.121, 8.484, 21.274], [4.521, -0.06, 15.439], [9.212, 3.551, 15.323], [8.517, 3.23, 23.282], [0.884, 1.623, 19.21], [6.462, 3.574, 15.58], [5.78, 1.754, 15.666], [7.527, 5.84, 17.018], [5.075, 8.56, 17.464], [9.84, 4.763, 17.635], [1.586, 7.009, 14.953], [8.024, 8.484, 14.676], [10.182, 4.948, 11.536], [9.604, 9.139, 13.678], [4.321, 4.901, 15.171], [1.044, 2.045, 15.083], [10.423, 6.354, 15.85], [7.639, 3.104, 13.621], [2.906, 1.114, 14.62], [4.087, 4.764, 11.51], [0.347, 8.606, 10.143], [1.175, 1.776, 11.399], [6.431, 9.646, 14.629], [3.918, 2.61, 15.33], [7.541, -0.078, 19.173], [7.708, 4.851, 11.56]]}, "run_times": ["melt and quench of 2 cells with the learned potential PET-MAD, 64 runs (165 atoms): 2,116 to 9,102 s each on 4 vCPUs (AMD EPYC, Intel Xeon).", "r²SCAN relaxation, 128 runs (165 atoms): 138 to 1,027 s each on 16 vCPUs (AMD EPYC, Intel Xeon).", "HSE06 single point, 4 runs (165 atoms): 750 to 912 s each on 16 vCPUs (Intel Xeon)."]}